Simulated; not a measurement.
{"formula": "C12H8CuN4O2", "space_group": "P-1", "property": "band gap", "method": {"name": "HSE06, without phonons or spin–orbit coupling", "program": "dft", "known_error": "In our tests on nine magnetic oxides of copper, HSE06's gap was always wider than the measured one, by 1.4 eV on average."}, "notes": ["Excitations within a partly filled d shell can absorb light far below this gap.", "Coordinates of k are in the reciprocal axes of the conventional cell.", "The remaining notes are on the crystal's structure and ground state.", "r²SCAN+rVV10 can choose the wrong magnetic order, or give one to a crystal that really has none."], "caution": "The crystal's structure or ground state is in some doubt; see the notes after the results.", "values": {"band_gap_eV": 3.3, "gap_type": "direct", "valence_top_at": "zone-boundary point k = (0.5, 0, 0)", "conduction_bottom_at": "zone-boundary point k = (0.5, 0, 0)", "least_direct_gap_eV": 3.3, "sizes_of_the_largest_moments_within_atomic_spheres_μB": {"Cu": 0.72}}, "structure": {"cell": {"a": 6.49, "b": 9.824, "c": 10.204, "alpha": 116.19, "beta": 98.35, "gamma": 103.57}, "sites": [["Cu", "2i", 0.2258, 0.1595, 0.0628], ["C", "2i", 0.2031, 0.1467, 0.4738], ["C", "2i", 0.2126, 0.1059, 0.3267], ["C", "2i", 0.2049, 0.3004, 0.5696], ["C", "2i", 0.2253, 0.3597, 0.3677], ["C", "2i", 0.2159, 0.4089, 0.5163], ["C", "2i", 0.24, 0.4631, 0.2985], ["C", "2i", 0.2553, 0.6237, 0.3757], ["C", "2i", 0.2573, 0.4744, 0.0781], ["C", "2i", 0.2634, 0.8328, 0.9165], ["C", "2i", 0.2711, 0.7105, 0.299], ["C", "2i", 0.271, 0.635, 0.1475], ["C", "2i", 0.3034, 0.0519, 0.7676], ["O", "2i", 0.3107, 0.7211, 0.8333], ["O", "2i", 0.3484, 0.9628, 0.6595], ["N", "2i", 0.209, 0.9384, 1.0022], ["N", "2i", 0.2238, 0.2099, 0.2754], ["N", "2i", 0.2424, 0.391, 0.1518], ["N", "2i", 0.2565, 0.1453, 0.8717], ["H", "2i", 0.1986, 0.0598, 0.5123], ["H", "2i", 0.2003, 0.3366, 0.6858], ["H", "2i", 0.2117, -0.0115, 0.2458], ["H", "2i", 0.2199, 0.5298, 0.5904], ["H", "2i", 0.2592, 0.408, 0.961], ["H", "2i", 0.2597, 0.6827, 0.4946], ["H", "2i", 0.2884, 0.8368, 0.3591], ["H", "2i", 0.2845, 0.6984, 0.0835]], "relaxed_in": "r²SCAN+rVV10", "starting_structure": "a measured one from the Crystallography Open Database"}, "ground_state": {"method": "r²SCAN+rVV10", "program": "dft", "energy_above_hull_meV_per_atom": 230, "band_gap_eV": 1.63, "magnetic_order": "ferromagnetic", "kind_of_order_is_decided_in_this_method": false}, "notes_on_the_results": {"notes": ["Both edges belong to the majority spin.", "The valence bands are as high at the zone-boundary point k = (0.5, −0.5, 0.5), to within 0.01 eV.", "The remaining notes are on the crystal's structure and ground state.", "Its volume ends 5% smaller than in the measured structure from which it began. The calculation leaves out thermal and zero-point expansion.", "The magnetic order is undecided, since the lowest states are too close to rank with confidence.", "The gap depends on the order: in r²SCAN+rVV10 and on the same k-points, another state, with opposed spins and no net moment, has a gap that is 0.06 eV wider."]}, "run_times": {"this_property": ["HSE06 single point with band energies (54 atoms, 12 k-points, bands at 5 k-points, spin-polarised): 67 s on 16 vCPUs (AMD EPYC)."]}}